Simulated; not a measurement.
{"formula": "ZnGeP2", "space_group": "I-42d", "property": "Raman spectrum", "method": {"name": "harmonic modes at Γ, from force constants, Born charges and Raman tensors by perturbation theory in r²SCAN, with Placzek's formula for a powder's areas at 532 nm and 300 K, off resonance", "program": "The DFT code, with our own scripts for the modes, their symmetries and their areas", "known_error": "In our tests on 40 insulators, half of 110 measured Raman lines were met within 1.4%, and nine in ten within 7%; the line of largest area was the one that is measured strongest in 8 of 10 crystals (whose spectra we took from memory), and no efficiency was set against a measured one."}, "notes": ["Strongest means of largest area. Widths aren't calculated, and a narrow line may stand taller.", "Stability away from Γ wasn't calculated.", "The remaining notes are on the crystal's structure and ground state.", "The gap in r²SCAN is typically 20 to 30% too narrow, by our tests."], "caution": "Some of these results are doubtful; see the notes after them.", "values": {"lines_allowed_by_symmetry": 13, "strongest_line_cm-1": 326, "strongest_line_percent_of_area": 46, "strongest_line_efficiency_1e-9_per_cm_per_sr": 3200, "total_efficiency_1e-9_per_cm_per_sr": 7100, "lines": [{"frequency_cm-1": 102, "symmetry": "E", "area_percent_of_strongest": 6, "kinetic_energy_and_motion": "Zn 62%, P 20%, Ge 18%"}, {"frequency_cm-1": 126, "symmetry": "B1", "area_percent_of_strongest": 8, "kinetic_energy_and_motion": "Zn 66%, Ge 23%"}, {"frequency_cm-1": 146, "symmetry": "E", "area_percent_of_strongest": 38, "kinetic_energy_and_motion": "Ge 53%, Zn 29%, P 18%"}, {"frequency_cm-1": 326, "symmetry": "A1", "area_percent_of_strongest": 100, "kinetic_energy_and_motion": "P 100%"}, {"frequency_cm-1": 328, "symmetry": "E", "area_percent_of_strongest": 6, "kinetic_energy_and_motion": "P 81%, Zn 19%; stretches Zn–P"}, {"frequency_cm-1": 339, "symmetry": "B2", "area_percent_of_strongest": 2, "kinetic_energy_and_motion": "P 74%, Zn 18%; stretches Zn–P"}, {"frequency_cm-1": 362, "symmetry": "E", "area_percent_of_strongest": 2, "kinetic_energy_and_motion": "P 72%, Ge 24%; stretches Ge–P and Zn–P"}, {"frequency_cm-1": 376, "symmetry": "E", "area_percent_of_strongest": 24, "kinetic_energy_and_motion": "P 74%, Ge 25%; stretches Ge–P"}, {"frequency_cm-1": 384, "symmetry": "B1", "area_percent_of_strongest": 8, "kinetic_energy_and_motion": "P 86%; stretches Ge–P and Zn–P"}, {"frequency_cm-1": 394, "symmetry": "B2", "area_percent_of_strongest": 18, "kinetic_energy_and_motion": "P 82%, Ge 17%; stretches Ge–P"}], "other_lines_cm-1": [124, 204, 245], "optical_modes_by_where_symmetry_allows_them": {"Raman": "A1 + 3B1", "Raman and infrared": "3B2 + 6E", "neither Raman nor infrared": "2A2"}, "mean_electronic_permittivity": 10.57}, "measured": ["The measured highest zone-centre phonon that isn't an LO mode is 399 cm⁻¹, by infrared or Raman spectroscopy (quoted by Tyuterev, arXiv:1910.02347, 2019).", "A measured frequency includes anharmonicity, which a harmonic one leaves out, and a mode that the measurement doesn't see can lie higher.", "Measured: electronic permittivity 10.07 (chalcopyrite)."], "structure": {"cell": {"a": 5.447, "c": 10.73}, "sites": [["Zn", "4a", 0, 0, 0], ["Ge", "4b", 0, 0, 0.5], ["P", "8d", 0.2542, 0.25, 0.125]], "relaxed_in": "r²SCAN", "starting_structure": "a measured one from the Crystallography Open Database"}, "ground_state": {"method": "r²SCAN", "program": "dft", "energy_above_hull_meV_per_atom": 0, "magnetic_order": "none"}, "notes_on_the_results": {"notes": ["Of the 13 lines, 10 are described in full. What is described has about 97% of the area, and takes in the 8 strongest.", "This crystal's measured lines, matched by symmetry and order, are as quoted by Tyuterev (arXiv:1910.02347).", "With a least direct gap of only 1.63 eV in r²SCAN, the Raman strengths are rough, and in our test a gap of 1.2 eV gave ZnO the wrong strongest line. They grow fast as a gap narrows, so any error in the gap shows in them, and a laser of 2.33 eV that is near the real gap, or above it, gives other strengths, by resonance.", "Polar modes are given at their transverse frequencies, with only the Raman area that is scattered near those. Their longitudinal and oblique waves scatter at other frequencies, up to 401 cm⁻¹, and are left out of the lines, the total and the shares.", "The remaining notes are on the crystal's structure and ground state.", "Learned potentials relaxed some other structures of this formula and put them higher, and DFT didn't calculate them, so one may still be lower."]}, "run_times": {"this_property": ["r²SCAN DFPT Γ-point phonons, permittivity and Born charges with their ground state (8 atoms, 5×5×5 k-mesh, 6×6×6 k-mesh for the field's response in a reduced basis): 2.2 min on 16 vCPUs (Intel Xeon).", "r²SCAN DFPT Raman tensors and χ⁽²⁾ with their ground state (8 atoms, 5×5×5 k-mesh, 640-point k-mesh for the field's response in a reduced basis): 15 min on 16 vCPUs (AMD EPYC).", "Together these used 4.5 vCPU-hours."]}}